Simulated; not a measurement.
{"formula": "CaFe2As2", "space_group": "I4/mmm", "property": "electron–phonon coupling and superconductivity", "method": {"name": "An attempt at harmonic phonons and their coupling to the electrons by linear response in r²SCAN, without spin–orbit coupling, and then at the isotropic Eliashberg equations, with an assumed μ* of 0.13, the conventional value (arXiv:cond-mat/9604124), which we take at the phonons' root mean square energy", "program": "dft", "known_error": "In our tests on 39 superconductors it gave 0.3 to 5.5 times the measured transition temperature, and typically 1.3 times, on 20 its λ was typically 1.5 times the value inferred from experiment, and a few metals that hardly superconduct, or don't, got transitions of up to 12 K."}, "notes": ["The remaining notes are on the crystal's structure and ground state.", "r²SCAN puts the magnetic metals Cr, Fe and Co too low in energy beside many of their compounds, so one that has been made can seem unstable, most of all where that element is among its competing phases.", "In square sheets of Fe in tetrahedra, r²SCAN gives moments that are too large, and often a gap. Real crystals with such sheets are mostly metals, with smaller moments or, as in FeSe and LiFeAs, no magnetic order.", "r²SCAN can give a metal moments that are too large, or that the real one lacks, and can choose the wrong order."], "caution": "The crystal's structure or ground state is in some doubt; see the notes after the results.", "values": {"electron_phonon_coupling_lambda": null, "superconducting_temperature_K": null}, "structure": {"cell": {"a": 3.896, "c": 12.245}, "sites": [["Ca", "2a", 0, 0, 0], ["Fe", "4d", 0, 0.5, 0.25], ["As", "4e", 0, 0, 0.3672]], "relaxed_in": "r²SCAN", "starting_structure": "a calculated one from the Materials Project"}, "ground_state": {"method": "r²SCAN", "program": "dft", "energy_above_hull_meV_per_atom": 7, "magnetic_order": "antiferromagnetic"}, "notes_on_the_results": {"notes": ["No value is given. The ground state has moments, which a run in PBEsol didn't keep, and this calculation is of the crystal without them.", "r²SCAN relaxes it to a rather different crystal. The run for the linear response has 3.6 times as many states at the Fermi level as the ground state's, so its coupling could be that of another state. Relaxed again, its volume is 13.0% smaller and its cell's proportions change by 20%. The run's numbers follow all the same. They may be far off.", "The DFT code relaxed the crystal again in r²SCAN, where its volume is 13.0% smaller and its cell's proportions change by 20%. Linear response gave its harmonic phonons and their coupling to the electrons, on a mesh that stands for a supercell 11 Å wide. The electrons' smearing of 0.4 eV, with which the phonons were calculated, can hide a weak charge-density wave. For the sums over the Fermi surface, the phonons and their coupling were interpolated onto a much denser mesh.", "Coupling: λ = 0.19, with 0.39 states per eV per atom at r²SCAN's Fermi level. The phonons that couple have a logarithmic mean of 18.5 meV and a root mean square of 22.6 meV, so λ⟨ω²⟩ = 96 meV². That product goes inversely as the mass of the atoms that move, so it weighs light atoms most, and compares the strength of scattering only between crystals of like masses. The highest phonon is 41.4 meV.", "Phonons under 17.9 meV give half of λ. By wavevector, the 43% of the zone that couples most strongly gives half. The three lowest of the 15 branches give 47%. By the atoms that move, Ca gives 0.03, Fe gives 0.07 and As gives 0.09.", "Transition: the isotropic Eliashberg equations give none down to 0.1 K with an assumed repulsion of μ* = 0.13, or even 0.10.", "The coupling makes the electrons 1 + λ = 1.19 times as heavy, and with that their heat capacity over the temperature is γ = 5.49 mJ/(mol K²) per formula unit. The bands alone give a plasma energy of E = 3.2 eV and a Fermi speed of v = 0.40 × 10⁶ m/s, in the mean over directions. With no isotropic transition, no gap, penetration depth or coherence length is given.", "With an eighth of the points on the mesh for the Fermi surface, λ comes out within 1%. The full mesh's density of states is within 3% of the converged one. The phonons' own mesh wasn't refined. At q = (0.5, 0, 0.5) in the reciprocal axes of the cell that is given, where a distortion would double the primitive cell, the phonons are merely interpolated, so an instability there could be missed.", "The remaining notes are on the crystal's structure and ground state.", "In its magnetic order, a distortion strains the crystal by up to 2.1%, which is averaged out in the structure that is given."]}, "run_times": {"this_property": ["r²SCAN single point, 2 runs (5 atoms): 5 s (100 k-points) and 16 s (1,125 k-points) on 4 vCPUs (Intel Xeon).", "r²SCAN relaxation, 2 runs (5 atoms): 11 s (512 k-points, 4 steps) and 17 s (400 k-points, 8 steps) on 4 vCPUs (Intel Xeon).", "r²SCAN DFPT electron–phonon coupling with its ground state, Boltzmann resistivity and Eliashberg equations (5 atoms, 432 k-points, 16-point q-mesh, 8,192-point fine k- and q-mesh): 36 min on 16 vCPUs (AMD EPYC).", "Together these used 9.7 vCPU-hours."]}}